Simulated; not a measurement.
{"formula": "DyFe2SiC", "space_group": "Cmcm", "property": "electron–phonon coupling and superconductivity", "method": {"name": "An attempt at harmonic phonons and their coupling to the electrons by linear response in r²SCAN, without spin–orbit coupling, and then at the isotropic Eliashberg equations, with an assumed μ* of 0.13, the conventional value (arXiv:cond-mat/9604124), which we take at the phonons' root mean square energy", "program": "our DFT code", "known_error": "In our tests on 39 superconductors it gave 0.3 to 5.5 times the measured transition temperature, and typically 1.3 times, on 20 its λ was typically 1.5 times the value inferred from experiment, and a few metals that hardly superconduct, or don't, got transitions of up to 12 K, but no crystal in those tests has 4f moments."}, "notes": ["Our DFT code relaxed the crystal again in r²SCAN, where its volume is 4.6% smaller, its cell's proportions change by 10% and its atoms move by up to 0.11 Å. Linear response gave its harmonic phonons and their coupling to the electrons, on a mesh that stands for a supercell 12 Å wide. The electrons' smearing of 0.4 eV, with which the phonons were calculated, can hide a weak charge-density wave. For the sums over the Fermi surface, the phonons and their coupling were interpolated onto a much denser mesh.", "With an eighth of the points on the mesh for the Fermi surface, λ comes out within 1%. The full mesh's density of states is within 3% of the converged one. The phonons' own mesh wasn't refined. At q = (0, 0, 0.5), q = (0, 1, 0.5) and q = (0.5, 0.5, 0) in the reciprocal axes of the cell that is given, where a distortion would double the primitive cell, the phonons are merely interpolated, so an instability there could be missed.", "The 4f moments of Dy, which would break the pairs and could remove any transition, are left out.", "The remaining notes are on the crystal's structure and ground state.", "Dy is calculated as trivalent, with its 4f electrons held in the core, so their moment and levels are left out. Its PAW file is pslibrary's, regenerated with an added f projector that was set by agreement with VASP.", "r²SCAN can give a metal moments that are too large, or that the real one lacks, and can choose the wrong order."], "caution": "Some of these results are doubtful; see the notes after them.", "structure": {"cell": {"a": 3.596, "b": 10.654, "c": 7.045}, "sites": [["Dy", "4c", 0, 0.4579, 0.25], ["Fe", "8f", 0, 0.1665, 0.0549], ["Si", "4c", 0, 0.7333, 0.25], ["C", "4a", 0, 0, 0]], "relaxed_in": "r²SCAN", "starting_structure": "a calculated one from the Materials Project"}, "values": {"electron_phonon_coupling_lambda": null, "superconducting_temperature_without_4f_moments_K": null}, "ground_state": {"method": "r²SCAN", "program": "our DFT code", "energy_above_hull_meV_per_atom": 0, "magnetic_order_without_4f_moments": "antiferromagnetic"}, "notes_on_the_results": {"notes": ["No value is given. The ground state has moments, which a run in PBEsol didn't keep, and this calculation is of the crystal without them.", "The run's numbers follow all the same. They may be far off.", "Coupling: λ = 0.25, with 0.63 states per eV per atom at r²SCAN's Fermi level. The phonons that couple have a logarithmic mean of 26.9 meV and a root mean square of 36.1 meV, so λ⟨ω²⟩ = 330 meV². That product goes inversely as the mass of the atoms that move, so it weighs light atoms most, and compares the strength of scattering only between crystals of like masses. The highest phonon is 106.8 meV.", "Phonons under 26.5 meV give half of λ. By wavevector, the 46% of the zone that couples most strongly gives half. The three lowest of the 30 branches give 13%. By the atoms that move, Dy gives 0.05, Fe gives 0.13, Si gives 0.04 and C gives 0.04.", "Transition: the isotropic Eliashberg equations give none down to 0.1 K with an assumed repulsion of μ* = 0.13, or even 0.10.", "The coupling makes the electrons 1 + λ = 1.25 times as heavy, and with that their heat capacity over the temperature is γ = 9.24 mJ/(mol K²) per formula unit. The bands alone give a plasma energy of E = 2.9 eV and a Fermi speed of v = 0.26 × 10⁶ m/s, in the mean over directions. With no isotropic transition, no gap, penetration depth or coherence length is given."]}, "run_times": {"this_property": ["Our DFT code, r²SCAN single point, 2 runs (10 atoms): 8 s (80 k-points) and 34 s (750 k-points) on 4 vCPUs (Intel Xeon).", "Our DFT code, r²SCAN relaxation (10 atoms, 288 k-points, 7 steps): 13 s on 16 vCPUs (Intel Xeon).", "Our DFT code, r²SCAN DFPT electron–phonon coupling with its ground state, Boltzmann resistivity and Eliashberg equations (10 atoms, 324 k-points, 12-point q-mesh, 6,144-point fine k- and q-mesh): 77 min on 60 vCPUs (Intel Xeon).", "Together these used 77 vCPU-hours."]}}